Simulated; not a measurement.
{"material": "amorphous SiO₂/largely crystalline HfO₂ with an oxide layer of 75% Ba and 25% Sr", "family": "dipole layers between amorphous silica and largely crystalline hafnia", "design": {"dopant": "Sr", "codopant": "Ba", "share": 75}, "added_cations_1e14_per_cm2": {"Ba": 5.44, "Sr": 1.81}, "method": "Learned potentials made this structure. NEP89 quenched the two films, and PET-MAD relaxed them, and then, with every mass set to 25 u, melted the middle of the stack at 5000 K, held it at 3200 K for 4.5 ps, cooled it to 1400 K in 9 ps and then to 100 K, and relaxed it. r²SCAN at 500 eV (PAW, Γ point, dipole correction) then relaxed it for up to 12 steps, towards 0.12 eV/Å. Atoms tagged 0 stayed where the potentials put them, and those tagged 2 moved as one body. The undoped stacks' and crystalline oxides' values were calculated beforehand in the DFT code, with the same PAW files. A threshold shift is the vacuum step of a blank, which is the same stack with a layer of HfO₂, less this stack's.", "check_against_measurements": "This method missed its check: for six elements, differences between mean shifts were 0.32 V off, where 0.25 was allowed and predicting no change gives 0.44. That supports a large change's direction, and not its size. The other quantities are unchecked. No measured shift was compared for Ba. Measured with Sr alone, in other stacks: the most negative of five caps of unknown dose (Kirsch et al., Applied Physics Letters, 2008), whose shifts were 0.25 to 0.6 V in size (Sivasubramani et al., VLSI Symposium 2007).", "limits": "There is no silicon channel, gate metal or fixed charge, and the layer was put at the interface by hand. The potentials have no explicit long-range electrostatics. PET-MAD's energies favour large dipoles more than r²SCAN's do, so it probably exaggerates differences between layers. The slab's free faces can set its gap. The melt's height is fixed by an assumed volume for each oxide, which the added thickness mostly repeats.", "note": "This is one small glass. Its step scatters from glass to glass by 0.6 to 1.2 V, depending on the layer, so only the mean of many is a prediction. A state's shares are as the DFT code divides it among the atoms, and another division would give other shares.", "zero_of_the_shifts": "The blank only adds HfO₂ to HfO₂, which should shift nothing, yet its vacuum step lies 0.26 ± 0.05 V from that of the stack with no layer, for an unknown cause. So the zero of these shifts is unsure by about that much, and those from the blank were mostly more negative than the measured ones.", "threshold_shift_of_all_cells_V": {"mean": -1.369, "standard_error": 0.078, "cells": 128, "mean_from_the_stack_with_no_layer": -1.104}, "r2SCAN": {"vacuum_step_hafnia_less_silica_eV": -1.641, "slab_gap_eV": 3.202, "highest_filled_state_shares": {"O": 0.94, "Si": 0.03, "Hf": 0.0, "Ba": 0.02, "Sr": 0.0}, "lowest_empty_state_shares": {"O": 0.39, "Si": 0.0, "Hf": 0.61, "Ba": 0.0, "Sr": 0.0}, "threshold_shift_V": -0.003, "largest_force_left_eV_per_angstrom": 1.437, "dopants": {"Ba": {"effective_coordination_number": 5.0, "oxygen_bond_angstrom": 2.669, "share_of_its_oxygens_on_Si": 0.52, "share_of_its_oxygens_on_Hf": 0.48}, "Sr": {"effective_coordination_number": 4.86, "oxygen_bond_angstrom": 2.514, "share_of_its_oxygens_on_Si": 0.33, "share_of_its_oxygens_on_Hf": 0.67}}, "Si_O_Si_bridges": 45, "oxygens_on_one_Si": 7, "O_O_bonds": 0}, "structure_from_the_learned_potentials": {"cell_angstrom": [10.5, 10.5, 29.0], "elements": "O Si Si O O Si Si O O Si O O Si O O O O O Si O O O O O O O O O Si O O Si O O O Si Si O O O Si O O O Si O O Si O O Si Si Si O Si O O O O Si O O Si Si Si O Si Si O O O O O O Hf O Hf Hf O O O O Hf Hf O Hf O O O O O O Hf Hf O O Hf Hf O O Hf O O Hf Hf O O O O Hf Hf O O Hf O O Hf O O O O O Hf O O Hf O Hf O Hf O O O O Hf O O O Hf O O O O Hf O Ba O O O Ba Sr Ba O Ba Ba O O O Sr Ba", "tags": "0111010000010110100011110101010100000000111101111010001110010101110110011122112221212211122212112211221222211112112111221212121112222212112211211111111111111111", "positions_angstrom": [[0.079, 10.281, 7.51], [7.478, 1.666, 11.262], [7.754, 5.462, 10.568], [0.981, 3.623, 9.66], [1.404, 2.57, 7.306], [6.656, 3.16, 8.981], [5.028, 10.358, 6.874], [2.867, 2.865, 5.196], [10.083, 4.404, 7.53], [9.795, 4.608, 5.918], [2.537, 8.238, 8.278], [7.804, 2.439, 9.856], [1.362, 2.436, 5.685], [8.702, 8.6, 11.46], [3.543, 2.287, 11.765], [9.0, 10.304, 5.351], [8.29, 6.708, 9.621], [5.268, 10.115, 8.454], [1.043, 3.939, 8.106], [8.203, 4.44, 5.567], [8.559, 9.182, 8.894], [6.902, 6.112, 11.787], [0.909, 2.148, 11.744], [0.468, 8.685, 10.083], [4.459, 1.349, 6.571], [0.245, 10.171, 12.177], [0.972, 0.906, 5.294], [7.062, 0.22, 10.597], [0.024, 10.211, 5.873], [2.402, 4.4, 11.45], [4.045, 9.175, 6.341], [4.137, 1.633, 10.391], [6.815, 3.069, 7.35], [0.403, 8.743, 5.351], [2.076, 5.134, 7.711], [9.358, 0.05, 8.562], [3.682, 5.298, 7.933], [0.218, 3.483, 5.158], [10.279, 6.094, 5.469], [7.656, 1.917, 5.232], [2.807, 5.824, 10.749], [0.277, 7.518, 12.65], [8.911, 4.564, 11.135], [6.322, 8.424, 10.169], [0.621, 7.326, 6.092], [3.892, 5.455, 9.567], [6.35, 2.151, 12.247], [5.806, 9.943, 9.96], [4.514, 0.064, 10.774], [2.228, 7.192, 5.881], [10.374, 8.634, 11.635], [4.264, 2.882, 6.042], [7.805, 0.562, 6.096], [8.265, 0.832, 7.641], [10.277, 1.036, 11.398], [5.281, 2.392, 9.521], [6.654, 4.673, 9.56], [6.435, 10.212, 6.092], [4.238, 3.925, 7.3], [3.511, 6.747, 13.744], [4.31, 6.599, 7.18], [1.547, 6.488, 10.003], [3.308, 7.849, 6.89], [2.016, 2.892, 10.756], [1.151, 7.712, 8.98], [10.002, 0.8, 9.831], [7.058, 3.302, 5.78], [7.961, 8.215, 10.031], [3.445, 6.62, 12.022], [5.545, 3.432, 5.163], [0.199, 7.421, 7.676], [8.888, 1.479, 12.105], [9.634, 9.256, 18.266], [7.099, 8.076, 16.914], [4.226, 3.78, 22.316], [0.344, 3.783, 23.791], [5.35, 8.84, 19.694], [0.557, 8.941, 19.708], [5.641, 5.535, 21.833], [3.111, 5.53, 22.028], [2.785, 0.279, 23.839], [7.761, 3.845, 17.068], [6.889, 2.029, 23.417], [0.226, 5.674, 19.375], [8.363, 5.531, 22.029], [6.89, 9.029, 23.417], [10.181, 2.024, 18.104], [1.54, 7.155, 19.34], [7.28, 2.202, 19.357], [8.035, 7.279, 23.84], [5.594, 3.783, 23.789], [5.638, 2.033, 21.831], [3.814, 5.408, 19.412], [1.64, 9.028, 23.418], [5.958, 9.797, 14.868], [9.585, 3.894, 20.083], [1.64, 5.529, 23.419], [4.227, 7.281, 22.318], [8.438, 6.007, 15.068], [9.637, 7.395, 20.168], [1.64, 2.03, 23.417], [0.344, 0.283, 23.79], [2.471, 0.847, 15.936], [9.477, 3.78, 22.317], [9.476, 7.282, 22.317], [0.343, 7.285, 23.793], [0.389, 2.034, 21.833], [5.858, 4.911, 18.852], [1.857, 9.619, 18.408], [9.318, 4.846, 16.298], [7.657, 4.207, 18.974], [3.112, 9.029, 22.029], [0.492, 5.488, 17.308], [8.667, 0.714, 18.624], [8.035, 0.279, 23.839], [1.728, 4.293, 19.527], [6.33, 9.961, 16.719], [4.252, 3.571, 20.208], [2.785, 7.277, 23.841], [3.112, 2.032, 22.028], [8.725, 5.885, 18.317], [8.362, 9.031, 22.029], [3.188, 0.387, 17.686], [2.786, 3.779, 23.842], [3.651, 5.645, 17.506], [9.476, 0.281, 22.315], [2.488, 1.82, 18.873], [5.266, 1.965, 19.591], [10.029, 0.39, 20.196], [4.225, 0.281, 22.316], [5.593, 0.284, 23.789], [0.391, 5.535, 21.834], [8.362, 2.031, 22.027], [5.593, 7.284, 23.792], [8.158, 7.862, 18.624], [0.39, 9.034, 21.833], [3.127, 8.234, 14.219], [4.591, 9.21, 17.755], [6.89, 5.529, 23.418], [5.64, 9.033, 21.834], [6.737, 7.447, 19.819], [4.154, 7.256, 20.165], [8.036, 3.779, 23.841], [0.795, 2.423, 19.705], [5.092, 1.313, 17.678], [0.016, 5.025, 12.844], [4.48, 0.222, 20.175], [8.082, 0.526, 16.72], [5.072, 6.39, 14.179], [3.914, 0.07, 13.593], [7.217, 7.617, 13.568], [2.084, 7.562, 16.564], [2.732, 1.885, 9.613], [5.237, 4.329, 12.373], [10.168, 1.07, 15.273], [7.075, 9.883, 18.986], [10.351, 3.552, 15.225], [2.558, 5.62, 14.443], [5.952, 5.931, 16.473], [2.279, 3.761, 16.282]]}, "structure_after_r2SCAN": {"cell_angstrom": [10.5, 10.5, 29.0], "elements": "O Si Si O O Si Si O O Si O O Si O O O O O Si O O O O O O O O O Si O O Si O O O Si Si O O O Si O O O Si O O Si O O Si Si Si O Si O O O O Si O O Si Si Si O Si Si O O O O O O Hf O Hf Hf O O O O Hf Hf O Hf O O O O O O Hf Hf O O Hf Hf O O Hf O O Hf Hf O O O O Hf Hf O O Hf O O Hf O O O O O Hf O O Hf O Hf O Hf O O O O Hf O O O Hf O O O O Hf O Ba O O O Ba Sr Ba O Ba Ba O O O Sr Ba", "tags": "0111010000010110100011110101010100000000111101111010001110010101110110011122112221212211122212112211221222211112112111221212121112222212112211211111111111111111", "positions_angstrom": [[0.079, 10.281, 7.51], [7.434, 1.766, 11.242], [7.562, 5.486, 10.471], [0.962, 3.653, 9.669], [1.404, 2.57, 7.306], [6.586, 3.158, 8.952], [5.028, 10.358, 6.874], [2.867, 2.865, 5.196], [10.083, 4.404, 7.53], [9.795, 4.608, 5.918], [2.537, 8.238, 8.278], [7.758, 2.471, 9.815], [1.362, 2.436, 5.685], [8.722, 8.462, 11.422], [3.514, 2.316, 11.681], [9.0, 10.304, 5.351], [8.038, 6.737, 9.489], [5.268, 10.115, 8.454], [1.043, 3.939, 8.106], [8.203, 4.44, 5.567], [8.521, 9.225, 8.949], [6.752, 6.09, 11.732], [0.921, 2.15, 11.731], [0.463, 8.743, 10.025], [4.459, 1.349, 6.571], [0.114, 10.217, 12.104], [0.972, 0.906, 5.294], [6.966, 0.297, 10.685], [0.024, 10.211, 5.873], [2.415, 4.426, 11.409], [4.045, 9.175, 6.341], [4.062, 1.607, 10.314], [6.815, 3.069, 7.35], [0.403, 8.743, 5.351], [2.076, 5.134, 7.711], [9.358, 0.05, 8.562], [3.682, 5.298, 7.933], [0.218, 3.483, 5.158], [10.279, 6.094, 5.469], [7.656, 1.917, 5.232], [2.768, 5.848, 10.695], [0.49, 7.65, 12.546], [8.805, 4.673, 10.934], [6.27, 8.49, 10.289], [0.621, 7.326, 6.092], [3.876, 5.5, 9.549], [6.501, 2.32, 12.362], [5.755, 9.992, 9.991], [4.401, 0.048, 10.729], [2.228, 7.192, 5.881], [10.361, 8.662, 11.569], [4.264, 2.882, 6.042], [7.805, 0.562, 6.096], [8.265, 0.832, 7.641], [10.269, 1.103, 11.312], [5.246, 2.326, 9.481], [6.469, 4.663, 9.504], [6.435, 10.212, 6.092], [4.238, 3.925, 7.3], [3.244, 6.697, 13.646], [4.31, 6.599, 7.18], [1.473, 6.486, 9.97], [3.308, 7.849, 6.89], [2.019, 2.908, 10.735], [1.148, 7.731, 8.955], [10.015, 0.885, 9.761], [7.058, 3.302, 5.78], [7.876, 8.22, 10.02], [3.31, 6.737, 11.94], [5.545, 3.432, 5.163], [0.199, 7.421, 7.676], [8.897, 1.571, 12.014], [8.718, 9.195, 17.64], [6.323, 8.17, 16.087], [3.141, 3.955, 21.742], [-0.741, 3.958, 23.217], [4.315, 8.977, 19.091], [-0.437, 8.962, 19.158], [4.556, 5.71, 21.26], [2.027, 5.705, 21.454], [1.701, 0.454, 23.265], [7.088, 3.894, 15.918], [5.805, 2.204, 22.843], [-1.026, 5.704, 18.916], [7.278, 5.706, 21.455], [5.806, 9.204, 22.843], [8.778, 2.277, 17.57], [0.507, 7.052, 19.076], [6.311, 1.93, 18.73], [6.95, 7.454, 23.267], [4.51, 3.958, 23.215], [4.554, 2.208, 21.257], [2.132, 5.719, 19.116], [0.556, 9.203, 22.844], [5.096, 10.004, 14.164], [8.463, 3.956, 19.539], [0.555, 5.704, 22.845], [3.142, 7.456, 21.744], [8.608, 6.587, 14.491], [8.494, 7.49, 19.58], [0.555, 2.204, 22.843], [-0.74, 0.458, 23.216], [1.465, 0.666, 15.458], [8.393, 3.955, 21.743], [8.392, 7.457, 21.743], [-0.741, 7.46, 23.219], [-0.695, 2.209, 21.259], [5.2, 4.199, 18.056], [1.021, 9.493, 18.009], [8.698, 5.128, 15.618], [6.99, 3.726, 17.858], [2.028, 9.204, 21.455], [-0.374, 5.539, 16.935], [7.658, 0.552, 18.038], [6.951, 0.454, 23.266], [0.473, 4.323, 19.154], [5.373, 9.951, 15.997], [3.135, 3.916, 19.613], [1.7, 7.452, 23.267], [2.027, 2.207, 21.454], [7.708, 5.834, 17.661], [7.277, 9.206, 21.455], [2.196, 0.424, 17.236], [1.701, 3.954, 23.268], [2.475, 5.754, 17.246], [8.391, 0.456, 21.742], [1.153, 1.913, 18.138], [4.299, 2.332, 18.957], [9.133, 0.478, 19.558], [3.141, 0.456, 21.742], [4.509, 0.46, 23.216], [-0.694, 5.71, 21.26], [7.278, 2.206, 21.453], [4.509, 7.458, 23.218], [7.097, 7.814, 17.927], [-0.694, 9.208, 21.259], [2.813, 8.098, 14.292], [3.7, 9.336, 17.149], [5.806, 5.704, 22.844], [4.556, 9.208, 21.26], [5.339, 7.378, 18.5], [3.078, 7.482, 19.672], [6.951, 3.954, 23.267], [-0.439, 2.453, 19.148], [3.931, 1.581, 17.105], [-0.045, 5.12, 12.553], [3.436, 0.415, 19.521], [7.03, 0.553, 16.166], [4.797, 6.366, 14.041], [2.844, -0.206, 13.114], [6.726, 7.776, 13.4], [0.902, 7.655, 15.813], [2.655, 1.867, 9.558], [5.132, 4.286, 12.537], [8.943, 1.467, 14.708], [6.214, 9.679, 18.563], [9.828, 3.82, 14.687], [2.293, 5.512, 14.207], [4.706, 6.04, 16.407], [1.579, 3.707, 15.998]]}, "run_times": ["melt and quench of 2 cells with the learned potential PET-MAD, 64 runs (160 atoms): 3,698 to 8,943 s each on 4 vCPUs (AMD EPYC, Intel Xeon).", "r²SCAN relaxation, 128 runs (160 atoms): 133 to 767 s each on 16 vCPUs (AMD EPYC, Intel Xeon).", "HSE06 single point, 4 runs (160 atoms): 456 to 1,087 s each on 16 vCPUs (AMD EPYC, Intel Xeon)."]}